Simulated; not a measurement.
{"formula": "TiRh2Cu", "space_group": "Pmmn", "property": "orbital make-up of the electronic states", "method": {"name": "r²SCAN, with Löwdin's projections of the states", "program": "our DFT code", "known_error": "In our tests on 61 crystals, our DFT code and VASP agreed within 0.05 eV on a centre and 1 point on a share nine times in ten, but another choice of orbitals often changes a share by 10 to 60% of itself, and typically moves a centre by 0.1 eV, or by 0.3 for an early metal's d and 0.7 for a metal's p."}, "notes": ["Our DFT code projects the states on free atoms' orbitals, made orthogonal by Löwdin's method, and our own script averages over energy, so counts and shares are approximate.", "A shell's centre is the mean energy of the middle 80% of its filled states, over all its element's atoms, and its marks are the means around their 10% and 90% points. Its count includes its share of the bonds, so a formally empty shell has one too.", "Energies are from the Fermi level, and states are counted down to −12 eV, or −17 for Ti 3d. A shell may have gaps between its marks, so its centre is a mean and needn't be a level. Weight in a distant band can pull a mark far out, and the centre too.", "Densities of states are of both spins, and are converged to about 5%, except beside narrow peaks and in dips. Those at the Fermi level are averaged over about 0.1 eV, so beside a steep edge they take in its tail.", "The rest of the states lies in shells that aren't named, such as most elements' outer s, or in no orbital, as between the atoms. Most metals' empty p shells aren't projected on, so their neighbours' counts and shares take in part of that weight."], "caution": "The crystal's structure or ground state is in some doubt; see the notes after the results.", "values": {"filled_shells": {"Ti 3d": {"electrons_per_atom": 2.7, "centre_eV": -2.5, "lower_mark_eV": -4.6, "upper_mark_eV": -0.4}, "Rh 4d": {"electrons_per_atom": 8.4, "centre_eV": -2.6, "lower_mark_eV": -4.5, "upper_mark_eV": -0.7}, "Cu 3d": {"electrons_per_atom": 9.7, "centre_eV": -2.34, "lower_mark_eV": -4.0, "upper_mark_eV": -0.9}}, "states_at_the_fermi_level_per_eV_per_atom": 0.78, "mean_states_per_eV_per_atom_in_ranges_from_the_fermi_level": {"−1.5 to 0 eV": 1.6, "−0.3 to 0 eV": 1.22, "0 to 0.3 eV": 0.48, "0 to 1.5 eV": 0.45}, "shares_at_the_fermi_level_percent": {"Rh 4d": 44, "Ti 3d": 24, "Cu 3d": 11, "the rest": 20}, "states_at_the_fermi_level_per_eV_per_atom_of_its_element": {"Ti 3d": 0.75, "Rh 4d": 0.69, "Cu 3d": 0.35}}, "structure": {"origin_choice": 2, "cell": {"a": 4.262, "b": 5.912, "c": 4.302}, "sites": [["Ti", "2a", 0.25, 0.25, 0.2222], ["Rh", "4e", 0.25, 0.0004, 0.7275], ["Cu", "2b", 0.25, 0.75, 0.2234]], "relaxed_in": "r²SCAN", "starting_structure": "a calculated one from the Alexandria database"}, "ground_state": {"method": "r²SCAN", "program": "our DFT code", "energy_above_hull_meV_per_atom": 23, "magnetic_order": "none"}, "notes_on_the_results": {"notes": ["Within 1.5 eV of the Fermi level the density of states, per eV and atom and averaged over about 0.1 eV, is highest (3.26) at −1.30 eV. It stays above half of that from −1.53 to −1.12 eV, which reaches beyond those 1.5 eV. Within 1.5 eV of the Fermi level it is lowest (0.13) at +0.65 eV.", "The remaining notes are on the crystal's structure and ground state.", "Another structure of this formula, one from Alexandria in space group P4/mmm, lies 13 meV per atom below the crystal."]}, "run_times": {"this_property": ["Our DFT code, r²SCAN single point with density of states (8 atoms, 384 k-points, 2,640-point k-mesh for the density of states): 20 s on 16 vCPUs (AMD EPYC)."]}}